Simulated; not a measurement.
{"formula": "SrSn4Te5", "space_group": "Immm", "property": "electric field gradients and quadrupole couplings", "method": {"name": "r²SCAN+rVV10", "program": "dft", "known_error": "In our tests on 74 crystals, 83 quadrupole couplings of various elements lay typically 10% from the measured ones, and within 25% four times in five, though small ones can be far off."}, "notes": ["The gradients are for atoms at rest. Vzz is the tensor's principal value of largest size. A coupling is the size of eQVzz/h, for the isotope's tabulated quadrupole moment Q (Stone, IAEA, INDC(NDS)-0833, 2021). A site's number counts its element's sites in the structure's order.", "Spin–orbit coupling is left out, which can move the gradients at and beside Sn and Te. In our tests it moved some heavy elements' by next to nothing, and Bi's in Bi₂Se₃ by over half.", "The remaining notes are on the crystal's structure and ground state.", "The ground state's two gaps alone don't show whether spin–orbit coupling has inverted the bands.", "Without spin–orbit coupling, a narrow gap in r²SCAN+rVV10 of a compound of Sb, Te, Hg or Tl can be too wide as well as too narrow.", "With spin–orbit coupling a gap in r²SCAN+rVV10 is usually too narrow, unless the bands are inverted, so it needn't be nearer the real one than the gap without."], "values": {"sites": {"Sr": {"Vzz_1e21_V_per_m2": -2.57, "asymmetry": 0.34, "Vzz_axis": "along b (towards a neighbouring Te)", "isotope": "87Sr", "quadrupole_coupling_size_MHz": 19.0, "highest_NQR_line_MHz": 3.13}, "Sn1": {"Vzz_1e21_V_per_m2": -1.35, "asymmetry": 0.61}, "Sn2": {"Vzz_1e21_V_per_m2": 0.7, "asymmetry": 0.38}, "Te1": {"Vzz_1e21_V_per_m2": -30.8, "asymmetry": 0.05}, "Te2": {"Vzz_1e21_V_per_m2": 14.5, "asymmetry": 0.05}, "Te3": {"Vzz_1e21_V_per_m2": 2.02, "asymmetry": 0.56}}}, "structure": {"cell": {"a": 4.526, "b": 6.401, "c": 22.737}, "sites": [["Sr", "2a", 0, 0, 0], ["Sn", "4i", 0, 0, 0.2024], ["Sn", "4i", 0, 0, 0.3989], ["Te", "2d", 0.5, 0, 0.5], ["Te", "4j", 0.5, 0, 0.1054], ["Te", "4j", 0.5, 0, 0.3013]], "relaxed_in": "r²SCAN+rVV10", "starting_structure": "a calculated one from the Alexandria database"}, "ground_state": {"method": "r²SCAN+rVV10", "program": "dft", "energy_above_hull_meV_per_atom": 28, "magnetic_order": "none"}, "run_times": {"this_property": ["r²SCAN+rVV10 single point with electric field gradients (10 atoms, 120 k-points): 61 s on 4 vCPUs (Intel Xeon)."]}}